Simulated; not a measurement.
{"formula": "C2H12O4S", "space_group": "P2_1/c", "property": "Bader charges", "method": {"name": "r²SCAN+rVV10, with Bader's analysis of the density", "program": "our DFT code", "known_error": "In our tests on over 100 crystals, our DFT code's and VASP's mean charges of an element differed by 0.01 e in the median, and by about 0.3 e at most, in perchlorates, where our DFT code's match a calculation with all the electrons."}, "notes": ["Sites are numbered by element in the order of the structure's list, and are given only where an element's atoms differ by 0.05 e or more.", "A Bader charge is not an oxidation state: in a salt it's usually smaller, and in an alloy it also counts how the atoms share the space.", "Our own script averages the atoms' charges, and gives any maximum of the density on a bond between two like atoms of a non-metal or metalloid to those atoms.", "The remaining notes are on the crystal's structure and ground state.", "In a crystal of molecules, the gap in r²SCAN+rVV10 was typically 35 to 45% narrower than by G₀W₀ in our tests."], "structure": {"cell": {"a": 9.753, "b": 6.903, "c": 9.69, "beta": 99.69}, "sites": [["C", "4e", 0.2162, 0.1176, 0.1237], ["C", "4e", 0.2507, 0.0272, 0.5165], ["H", "4e", 0.0684, 0.6687, 0.2354], ["H", "4e", 0.1124, 0.4956, 0.3386], ["H", "4e", 0.1455, 0.4999, 0.6388], ["H", "4e", 0.203, 0.6, 0.9613], ["H", "4e", 0.2707, 0.1717, 0.2238], ["H", "4e", 0.2902, 0.0715, 0.0574], ["H", "4e", 0.3029, 0.5136, 0.1209], ["H", "4e", 0.3082, 0.6779, 0.329], ["H", "4e", 0.3226, 0.0987, 0.458], ["H", "4e", 0.4446, 0.7407, 0.2681], ["H", "4e", 0.4572, 0.0522, 0.861], ["H", "4e", 0.4768, 0.7104, 0.5337], ["O", "4e", 0.0595, 0.2306, 0.8903], ["O", "4e", 0.1389, 0.6265, 0.314], ["O", "4e", 0.4107, 0.688, 0.3511], ["O", "4e", 0.4799, 0.1915, 0.8685], ["S", "4e", 0.1129, 0.1901, 0.5365]], "relaxed_in": "r²SCAN+rVV10", "starting_structure": "a measured one, of the deuterated compound, from the Crystallography Open Database"}, "values": {"mean_charges_e": {"C": -0.21, "H": 0.36, "O": -1.3, "S": 1.26}, "charges_of_unlike_sites_e": {"H1": 0.63, "H2": 0.63, "H3": 0.09, "H4": 0.11, "H5": 0.11, "H6": 0.07, "H7": 0.08, "H8": 0.64, "H9": 0.1, "H10": 0.64, "H11": 0.63, "H12": 0.63, "O1": -1.35, "O2": -1.28, "O3": -1.3, "O4": -1.28}, "mean_basin_volumes_Å3": {"C": 11.2, "H": 3.9, "O": 18.6, "S": 15.3}}, "ground_state": {"method": "r²SCAN+rVV10", "program": "our DFT code", "energy_above_hull_meV_per_atom": 80, "magnetic_order": "none"}, "notes_on_the_results": {"notes": ["The remaining notes are on the crystal's structure and ground state.", "Its volume ends 9% smaller than in the measured structure from which it began. The calculation leaves out thermal and zero-point expansion."]}, "run_times": {"this_property": ["Our DFT code, r²SCAN+rVV10 single point with Bader charges (76 atoms, 60 k-points): 38 s on 16 vCPUs (AMD EPYC)."]}}